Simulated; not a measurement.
{"material": "amorphous SiO₂/largely crystalline HfO₂ with an oxide layer of 50% B and 50% Ca", "family": "dipole layers between amorphous silica and largely crystalline hafnia", "design": {"dopant": "Ca", "codopant": "B", "share": 50}, "added_cations_1e14_per_cm2": {"B": 3.63, "Ca": 3.63}, "method": "Learned potentials made this structure. NEP89 quenched the two films, and PET-MAD relaxed them, and then, with every mass set to 25 u, melted the middle of the stack at 5000 K, held it at 3200 K for 4.5 ps, cooled it to 1400 K in 9 ps and then to 100 K, and relaxed it. r²SCAN at 500 eV (PAW, Γ point, dipole correction) then relaxed it for up to 12 steps, towards 0.12 eV/Å. Atoms tagged 0 stayed where the potentials put them, and those tagged 2 moved as one body. The undoped stacks' and crystalline oxides' values were calculated beforehand in the DFT code, with the same PAW files. A threshold shift is the vacuum step of a blank, which is the same stack with a layer of HfO₂, less this stack's.", "check_against_measurements": "This method missed its check: for six elements, differences between mean shifts were 0.32 V off, where 0.25 was allowed and predicting no change gives 0.44. That supports a large change's direction, and not its size. The other quantities are unchecked. No measured shift was compared for B. No measured shift was compared for Ca.", "limits": "There is no silicon channel, gate metal or fixed charge, and the layer was put at the interface by hand. The potentials have no explicit long-range electrostatics. PET-MAD's energies favour large dipoles more than r²SCAN's do, so it probably exaggerates differences between layers. The slab's free faces can set its gap. The melt's height is fixed by an assumed volume for each oxide, which the added thickness mostly repeats.", "note": "This is one small glass. Its step scatters from glass to glass by 0.6 to 1.2 V, depending on the layer, so only the mean of many is a prediction. A state's shares are as the DFT code divides it among the atoms, and another division would give other shares.", "zero_of_the_shifts": "The blank only adds HfO₂ to HfO₂, which should shift nothing, yet its vacuum step lies 0.26 ± 0.05 V from that of the stack with no layer, for an unknown cause. So the zero of these shifts is unsure by about that much, and those from the blank were mostly more negative than the measured ones.", "threshold_shift_of_all_cells_V": {"mean": -0.657, "standard_error": 0.076, "cells": 128, "mean_from_the_stack_with_no_layer": -0.392}, "r2SCAN": {"vacuum_step_hafnia_less_silica_eV": -0.035, "slab_gap_eV": 4.18, "highest_filled_state_shares": {"O": 0.95, "Si": 0.0, "Hf": 0.05, "B": 0.0, "Ca": 0.0}, "lowest_empty_state_shares": {"O": 0.61, "Si": 0.1, "Hf": 0.2, "B": 0.02, "Ca": 0.07}, "threshold_shift_V": -1.303, "largest_force_left_eV_per_angstrom": 0.115, "dopants": {"B": {"effective_coordination_number": 2.96, "oxygen_bond_angstrom": 1.371, "share_of_its_oxygens_on_Si": 0.25, "share_of_its_oxygens_on_Hf": 0.67}, "Ca": {"effective_coordination_number": 4.07, "oxygen_bond_angstrom": 2.317, "share_of_its_oxygens_on_Si": 0.5, "share_of_its_oxygens_on_Hf": 0.61}}, "Si_O_Si_bridges": 42, "oxygens_on_one_Si": 12, "O_O_bonds": 0}, "structure_from_the_learned_potentials": {"cell_angstrom": [10.5, 10.5, 29.0], "elements": "O Si O O O O Si O O O Si O O O Si O O Si O Si O Si O O O Si O Si Si O Si Si O O O O Si O O O O O Si O O O O O Si Si Si Si O O O O O O O O Si O O Si Si Si O O Si O Si O Hf O O O Hf Hf Hf O O O Hf Hf O O O Hf Hf O O Hf O O O O Hf O O Hf Hf Hf O O O O O O Hf O Hf O O O O O Hf O Hf Hf O Hf O Hf O O O O O O Hf O Hf O O O O O Hf Hf O O O O O B Ca O O B O B Ca O O Ca O B Ca O O O", "tags": "101011110110010110111010100010111101110000100001001010100100000101101100222222211122122112121111122112221122211121212121212121212211221212111211111111111111111111", "positions_angstrom": [[9.358, 3.196, 13.488], [9.276, 6.598, 8.924], [1.253, 10.084, 10.249], [2.996, 5.014, 5.207], [10.471, 4.364, 11.221], [7.801, 7.684, 15.015], [0.483, 4.883, 15.283], [9.114, 10.317, 10.21], [1.563, 6.036, 6.938], [8.537, 6.292, 10.322], [10.452, 0.296, 10.957], [9.256, 2.443, 7.492], [2.486, 1.594, 8.932], [6.998, 9.622, 13.482], [8.118, 1.306, 7.381], [6.498, 9.634, 10.208], [4.874, 3.155, 11.077], [5.619, 5.34, 8.478], [3.353, 0.909, 11.187], [2.656, 0.292, 9.881], [0.858, 4.921, 13.669], [3.418, 9.474, 7.461], [4.439, 5.428, 12.478], [8.483, 7.932, 8.406], [9.315, 8.365, 12.97], [4.455, 5.193, 5.91], [5.246, 6.572, 5.548], [1.819, 4.564, 6.275], [6.831, 0.718, 13.062], [4.248, 5.209, 7.568], [0.083, 9.223, 13.504], [0.799, 3.27, 10.358], [9.365, 4.954, 15.527], [3.492, 6.972, 15.676], [0.328, 7.123, 8.871], [6.926, 4.685, 11.743], [7.798, 8.212, 13.483], [2.294, 3.376, 10.976], [0.644, 3.569, 8.779], [4.739, 2.2, 7.624], [10.146, 8.079, 6.496], [4.772, 8.794, 6.885], [7.901, 5.97, 11.753], [6.522, 4.073, 7.959], [7.016, 1.912, 6.347], [3.622, 9.763, 9.064], [6.17, 6.789, 8.006], [7.456, 1.129, 11.634], [5.922, 2.996, 6.868], [5.887, 7.631, 6.633], [7.528, 0.32, 10.165], [8.675, 8.676, 6.98], [0.037, 0.05, 12.569], [8.685, 10.321, 7.029], [0.132, 1.87, 10.725], [0.257, 4.085, 6.172], [2.465, 3.141, 6.796], [7.059, 7.265, 12.346], [2.119, 8.528, 7.314], [7.323, 1.287, 8.795], [10.026, 3.853, 7.625], [3.101, 0.407, 6.728], [5.366, 3.873, 5.608], [5.323, 4.672, 11.43], [0.922, 7.451, 7.377], [10.043, 4.436, 12.773], [9.043, 5.711, 12.838], [9.201, 5.213, 8.025], [3.493, 2.479, 11.591], [5.278, 5.573, 10.028], [3.167, 1.871, 7.476], [7.318, 8.254, 6.142], [9.772, 2.463, 22.263], [8.417, 9.467, 23.724], [3.166, 5.963, 23.734], [8.417, 5.962, 23.725], [9.785, 5.962, 22.256], [7.115, 4.21, 23.363], [9.785, 9.464, 22.255], [9.564, 6.055, 20.175], [8.383, 6.261, 17.868], [10.364, 0.738, 18.388], [1.87, 7.712, 23.364], [7.122, 7.713, 23.355], [1.586, 0.902, 16.417], [8.358, 0.727, 21.773], [5.967, 2.465, 23.792], [8.27, 3.055, 15.232], [5.09, 7.662, 19.59], [3.109, 4.205, 21.782], [4.321, 0.796, 17.599], [1.862, 0.715, 23.371], [0.196, 7.747, 17.877], [4.536, 9.517, 20.088], [4.388, 1.468, 15.138], [7.062, 3.851, 18.676], [3.318, 10.412, 16.036], [0.714, 2.463, 23.793], [5.638, 4.21, 21.979], [0.62, 2.505, 17.509], [3.498, 4.213, 19.502], [4.532, 5.963, 22.261], [0.389, 4.21, 21.98], [5.977, 5.968, 23.783], [2.857, 10.0, 14.128], [6.917, 8.018, 19.283], [3.121, 7.715, 21.779], [5.636, 0.717, 21.979], [4.52, 2.464, 22.27], [0.818, 6.402, 15.804], [5.086, 0.8, 19.35], [4.653, 5.843, 20.176], [5.978, 9.461, 23.785], [2.344, 5.666, 18.698], [5.647, 7.714, 21.967], [9.394, 2.513, 20.146], [7.115, 0.716, 23.362], [4.934, 8.935, 15.989], [4.532, 9.465, 22.263], [8.848, 7.72, 19.335], [3.158, 2.466, 23.752], [0.285, 9.785, 17.05], [8.359, 4.204, 21.774], [8.791, 4.348, 19.446], [0.725, 5.966, 23.787], [8.763, 9.001, 17.283], [3.166, 9.466, 23.735], [4.567, 2.516, 20.147], [0.388, 0.717, 21.98], [3.107, 0.727, 21.784], [2.083, 6.986, 17.35], [6.989, 0.64, 18.785], [1.864, 4.21, 23.37], [8.409, 2.465, 23.742], [2.208, 9.037, 17.154], [0.399, 7.714, 21.97], [10.387, 9.368, 15.109], [8.372, 7.715, 21.77], [8.76, 0.711, 19.646], [9.225, 7.041, 16.365], [9.541, 9.445, 20.126], [0.724, 9.46, 23.786], [1.394, 3.761, 15.953], [10.169, 4.09, 18.14], [3.674, 8.391, 12.502], [2.737, 9.018, 13.214], [5.212, 8.126, 10.928], [5.244, 0.998, 12.974], [3.445, 2.489, 13.23], [6.207, 3.921, 17.619], [2.374, 2.936, 18.415], [4.346, 1.606, 13.796], [3.604, 3.114, 16.404], [7.374, 1.415, 14.418], [4.858, 4.171, 17.882], [2.831, 6.409, 13.468], [1.44, 8.382, 13.15], [4.356, 7.774, 16.391], [7.026, 9.954, 16.152], [4.293, 7.464, 17.759], [6.62, 3.662, 16.327], [9.397, 2.057, 16.348]]}, "structure_after_r2SCAN": {"cell_angstrom": [10.5, 10.5, 29.0], "elements": "O Si O O O O Si O O O Si O O O Si O O Si O Si O Si O O O Si O Si Si O Si Si O O O O Si O O O O O Si O O O O O Si Si Si Si O O O O O O O O Si O O Si Si Si O O Si O Si O Hf O O O Hf Hf Hf O O O Hf Hf O O O Hf Hf O O Hf O O O O Hf O O Hf Hf Hf O O O O O O Hf O Hf O O O O O Hf O Hf Hf O Hf O Hf O O O O O O Hf O Hf O O O O O Hf Hf O O O O O B Ca O O B O B Ca O O Ca O B Ca O O O", "tags": "101011110110010110111010100010111101110000100001001010100100000101101100222222211122122112121111122112221122211121212121212121212211221212111211111111111111111111", "positions_angstrom": [[9.576, 3.231, 13.505], [9.276, 6.598, 8.924], [1.281, 10.097, 10.25], [2.996, 5.014, 5.207], [10.578, 4.421, 11.222], [7.96, 7.787, 15.041], [0.659, 4.987, 15.296], [9.16, 10.338, 10.167], [1.563, 6.036, 6.938], [8.56, 6.3, 10.33], [10.482, 0.328, 10.939], [9.256, 2.443, 7.492], [2.486, 1.594, 8.932], [7.19, 9.701, 13.454], [8.118, 1.306, 7.381], [6.545, 9.684, 10.251], [4.939, 3.171, 11.024], [5.619, 5.34, 8.478], [3.415, 0.914, 11.167], [2.68, 0.302, 9.886], [0.986, 5.06, 13.662], [3.418, 9.474, 7.461], [4.478, 5.417, 12.481], [8.483, 7.932, 8.406], [9.473, 8.358, 12.976], [4.455, 5.193, 5.91], [5.246, 6.572, 5.548], [1.819, 4.564, 6.275], [6.987, 0.794, 13.061], [4.248, 5.209, 7.568], [0.21, 9.282, 13.487], [0.845, 3.291, 10.358], [9.542, 5.044, 15.517], [3.691, 7.089, 15.676], [0.328, 7.123, 8.871], [6.966, 4.719, 11.761], [7.947, 8.269, 13.5], [2.36, 3.365, 10.925], [0.644, 3.569, 8.779], [4.739, 2.2, 7.624], [10.146, 8.079, 6.496], [4.772, 8.794, 6.885], [7.962, 5.986, 11.784], [6.522, 4.073, 7.959], [7.016, 1.912, 6.347], [3.622, 9.763, 9.064], [6.17, 6.789, 8.006], [7.591, 1.202, 11.617], [5.922, 2.996, 6.868], [5.887, 7.631, 6.633], [7.581, 0.359, 10.177], [8.675, 8.676, 6.98], [0.08, 0.094, 12.544], [8.685, 10.321, 7.029], [0.154, 1.902, 10.713], [0.257, 4.085, 6.172], [2.465, 3.141, 6.796], [7.171, 7.304, 12.393], [2.119, 8.528, 7.314], [7.323, 1.287, 8.795], [10.026, 3.853, 7.625], [3.101, 0.407, 6.728], [5.366, 3.873, 5.608], [5.369, 4.682, 11.428], [0.922, 7.451, 7.377], [10.19, 4.504, 12.787], [9.116, 5.716, 12.842], [9.201, 5.213, 8.025], [3.566, 2.489, 11.553], [5.31, 5.583, 10.028], [3.167, 1.871, 7.476], [7.318, 8.254, 6.142], [10.125, 2.699, 22.204], [8.77, 9.703, 23.664], [3.519, 6.199, 23.674], [8.77, 6.199, 23.666], [10.138, 6.198, 22.197], [7.468, 4.446, 23.303], [10.138, 9.7, 22.195], [9.885, 6.271, 20.118], [8.619, 6.417, 17.89], [10.661, 0.892, 18.387], [2.223, 7.949, 23.304], [7.475, 7.95, 23.295], [1.806, 1.067, 16.38], [8.711, 0.963, 21.714], [6.32, 2.701, 23.732], [8.49, 3.121, 15.247], [5.338, 7.881, 19.553], [3.462, 4.442, 21.723], [4.562, 0.982, 17.552], [2.215, 0.951, 23.311], [0.405, 7.919, 17.856], [4.852, 9.751, 20.046], [4.576, 1.611, 15.094], [7.35, 4.028, 18.628], [3.527, 10.568, 16.02], [1.067, 2.699, 23.733], [5.99, 4.447, 21.919], [0.888, 2.663, 17.535], [3.786, 4.436, 19.488], [4.885, 6.2, 22.201], [0.742, 4.447, 21.921], [6.33, 6.204, 23.724], [3.04, 10.114, 14.112], [7.163, 8.201, 19.229], [3.474, 7.951, 21.72], [5.989, 0.953, 21.919], [4.873, 2.701, 22.21], [1.015, 6.498, 15.829], [5.346, 1.027, 19.301], [4.96, 6.049, 20.121], [6.331, 9.698, 23.725], [2.578, 5.87, 18.727], [6.0, 7.951, 21.907], [9.732, 2.743, 20.065], [7.468, 0.952, 23.302], [5.125, 9.072, 15.942], [4.885, 9.701, 22.203], [9.108, 7.94, 19.344], [3.511, 2.702, 23.692], [0.492, 9.964, 17.012], [8.712, 4.44, 21.715], [9.081, 4.583, 19.375], [1.078, 6.203, 23.728], [8.985, 9.162, 17.259], [3.519, 9.702, 23.675], [4.88, 2.754, 20.096], [0.741, 0.954, 21.92], [3.46, 0.963, 21.724], [2.286, 7.151, 17.36], [7.25, 0.845, 18.765], [2.217, 4.446, 23.31], [8.762, 2.701, 23.683], [2.407, 9.202, 17.114], [0.752, 7.95, 21.911], [10.547, 9.468, 15.081], [8.725, 7.952, 21.71], [9.03, 0.948, 19.61], [9.435, 7.182, 16.378], [9.805, 9.674, 20.081], [1.077, 9.697, 23.726], [1.613, 3.864, 15.904], [10.428, 4.293, 18.037], [3.825, 8.438, 12.531], [2.902, 9.114, 13.227], [5.32, 8.142, 10.969], [5.397, 1.064, 12.941], [3.549, 2.515, 13.181], [6.463, 4.084, 17.596], [2.638, 3.134, 18.392], [4.494, 1.684, 13.752], [3.871, 3.268, 16.405], [7.54, 1.504, 14.405], [5.124, 4.371, 17.858], [2.963, 6.505, 13.526], [1.598, 8.491, 13.152], [4.548, 7.92, 16.37], [7.219, 10.089, 16.176], [4.496, 7.657, 17.745], [6.836, 3.764, 16.303], [9.596, 2.128, 16.384]]}, "run_times": ["melt and quench of 2 cells with the learned potential PET-MAD, 64 runs (162 atoms): 2,116 to 6,489 s each on 4 vCPUs (AMD EPYC, Intel Xeon).", "r²SCAN relaxation, 128 runs (162 atoms): 113 to 1,052 s each on 16 vCPUs (AMD EPYC, Intel Xeon).", "HSE06 single point, 4 runs (162 atoms): 430 to 796 s each on 16 vCPUs (AMD EPYC, Intel Xeon)."]}